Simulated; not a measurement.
{"formula": "Hf5CuSb3", "space_group": "P6_3/mcm", "property": "Mössbauer parameters", "of": {"nucleus": "121Sb"}, "method": {"name": "r²SCAN", "program": "dft", "known_error": "In our tests its isomer shifts missed 16 measured ones by 0.5 mm/s on average, and its quadrupole couplings missed 83 measured ones of various elements, three of them Sb's, by 10% in the median."}, "notes": ["The parameters are for atoms at rest. Velocities are for the γ ray of 37.13 keV. The coupling is eQVzz, for the ground level's tabulated quadrupole moment Q of −543 mb (Stone, IAEA, INDC(NDS)-0833, 2021).", "The isomer shift is against InSb, from the density at the nucleus by a straight line that is fitted to the measured shifts of 16 sites. In our tests that line put InSb itself at +0.47 mm/s, and not at zero. How well it ranks similar crystals hasn't been tested.", "Spin–orbit coupling is left out, which can move the gradients at and beside Hf and Sb. In our tests it moved some heavy elements' by next to nothing, and Bi's in Bi₂Se₃ by over half.", "Where the asymmetry is near 1, the signs and Vzz's axis say little."], "structure": {"cell": {"a": 8.529, "c": 5.729}, "sites": [["Hf", "4d", "1/3", "2/3", 0], ["Hf", "6g", 0.2627, 0, 0.25], ["Cu", "2b", 0, 0, 0], ["Sb", "6g", 0.6136, 0, 0.25]], "relaxed_in": "r²SCAN", "starting_structure": "a calculated one from the Materials Project"}, "values": {"sites": {"Sb": {"isomer_shift_mm_per_s": 2.19, "quadrupole_coupling_mm_per_s": 1.66, "Vzz_1e21_V_per_m2": -3.78, "asymmetry": 0.9, "Vzz_axis": "at right angles to c"}}}, "ground_state": {"method": "r²SCAN", "program": "dft", "energy_above_hull_meV_per_atom": 0, "magnetic_order": "none"}, "notes_on_the_results": {"notes": ["By Löwdin's projections, Sb's valence shell holds 1.43 s and 3.60 p electrons, of which the p orbital along the axis of Vzz holds 1.22 electrons, and the two across it 1.19 each on average. These counts move charge from anions to cations, so they compare only between sites with like neighbours, and to about 0.03 electron. In our tests an imbalance of under 0.2 electron followed the gradient poorly. In a few test crystals an s electron was worth about −19 mm/s of shift, and a p electron +1."]}, "run_times": {"this_property": ["r²SCAN single point with electric field gradients, 2 runs (18 atoms): 17 s (324 k-points) and 33 s (704 k-points) on 16 vCPUs (AMD EPYC).", "r²SCAN single point (18 atoms, 324 k-points): 40 s on 16 vCPUs (AMD EPYC).", "Together these used 24 vCPU-minutes."]}}